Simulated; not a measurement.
{"material": "amorphous Nb₀.₉Ta₀.₁O₂.₅ on GaN", "family": "amorphous insulators on GaN and silicon carbide", "design": {"channel": "GaN", "host": "Nb", "guest": "Ta", "share": 0.1, "nitrogen": 0}, "what": "one cell of amorphous Nb₀.₉Ta₀.₁O₂.₅", "formula": "Nb25Ta3O70", "method": "Quenched from the melt with the learned potential PET-MAD, which also gave the vibrations, and relaxed with its cell in r²SCAN (our DFT code). The gap with vibrations is from one snapshot, so its difference from the gap at rest is noisy. A gap is at Γ. It passes over one filled level for every 20 anions, and up to as many empty ones that are spread over fewer than ten atoms. Our DFT code is version 0.2.0, and VASP is version 6.6.1, in our patched build r10. PET-MAD gives forces in two ways, as the gradient of its energy and by a quicker direct prediction, which needn't agree with it. This cell was quenched with the gradient, and the glasses in the method's own check against measurements with the direct forces. The optical permittivity is from r²SCAN in VASP.", "check_against_measurements": {"summary": "Barriers for holes were compared with 18 photoemission values from three groups, mostly of simple oxides on GaN. A change of insulator within one group's values was 0.63 eV off, against 1.03 eV for predicting no change, but among the metal oxides alone it was hardly better than predicting no change. Barriers for electrons failed the same check (1.6 eV off, no better than no change), and oxynitrides, the interface's own dipole and the other properties are unchecked.", "properties": {"barrier for holes": {"bar": "missed, with an error in a change of 0.63 eV, where 0.5 was allowed and predicting no change gives 1.03", "least_change_taken_as_resolved": "0.65 eV"}}, "failed": {"barrier for electrons": "an error in a change of 1.63 eV, against a bar of 0.50 and 1.60 for predicting no change"}}, "known_limit": "Against 12 measured cases on GaN and SiC, ten of this method's conduction edges were within about 0.8 eV, as often high as low. MgO's was about 3 eV too low, and that of an oxide of Al and Ti 1.5 eV too high. So a change in the barrier for electrons between insulators was no better than predicting none.", "caveats": ["By our own rule, a cell is partly crystallised if its cations' strongest Bragg peak is over half a perfect crystal's. Glassy ones have 0.15 to 0.4 of it, and some lie between.", "The hybrid's gaps of these glasses can miss those of real films by about 2 eV either way. Silica's is 9.9 eV against a measured 8.9 (Afanas'ev and Stesmans, 2000), and MgO's barriers on GaN are 2.3 eV for holes and 0.1 for electrons, against a measured 1.2 and 2.8 (Supardan and colleagues, 2019)."], "quench_ps": 14.4, "partly_crystallised": false, "density_g_cm3": 4.012, "optical_permittivity_zz": 4.056, "gap_ev": {"r2scan": 3.429, "hse06": 4.441, "dielectric_dependent_pbe0": 5.17, "dielectric_dependent_pbe0_with_vibrations": 4.937}, "cations": {"Nb": {"anions_around": 5.28, "median_bond_angstrom": 1.938}, "Ta": {"anions_around": 5.333, "median_bond_angstrom": 1.964}}, "largest_force_left_ev_angstrom": 0.03, "structure_from_learned_potential": {"lattice_angstrom": [[11.835, 0.0, 0.0], [0.0, 11.835, 0.0], [0.0, 0.0, 11.835]], "sites_fractional": [["O", 0.2325, 0.6606, 0.4125], ["Nb", 0.3991, 0.832, 0.0883], ["Nb", 0.4709, 0.3028, 0.9887], ["O", 0.7536, 0.9759, 0.3836], ["Nb", 0.6263, 0.0297, 0.9529], ["Nb", 0.2275, 0.6145, 0.2616], ["O", 0.2895, 0.9491, 0.0861], ["O", 0.555, 0.8671, 0.4343], ["O", 0.665, 0.2318, 0.2857], ["O", 0.6803, 0.8987, 0.6048], ["O", 0.9909, 0.3138, 0.655], ["O", 0.4994, 0.6472, 0.3418], ["O", 0.5622, 0.4005, 0.8916], ["O", 0.0206, 0.297, 0.3011], ["O", 0.7064, 0.7847, 0.2669], ["Nb", 0.6769, 0.3765, 0.7802], ["O", 0.1358, 0.3869, 0.8547], ["O", 0.1372, 0.1036, 0.4426], ["O", 0.6193, 0.4762, 0.4295], ["Nb", 0.7253, 0.7814, 0.0916], ["O", 0.9374, 0.1472, 0.4778], ["Nb", 0.5484, 0.7904, 0.3004], ["O", 0.1825, 0.0765, 0.9382], ["O", 0.9596, 0.5427, 0.7688], ["O", 0.1712, 0.4893, 0.6236], ["O", 0.3339, 0.7199, 0.1737], ["O", 0.7648, 0.6513, 0.0207], ["O", 0.4509, 0.3294, 0.376], ["O", 0.3982, 0.7626, 0.9376], ["Nb", 0.688, 0.7535, 0.6595], ["O", 0.0288, 0.4426, 0.07], ["Nb", 0.8486, 0.2053, 0.6126], ["O", 0.5343, 0.0926, 0.3828], ["Nb", 0.3852, 0.753, 0.776], ["O", 0.1145, 0.7194, 0.1879], ["O", 0.9792, 0.6629, 0.9575], ["O", 0.5082, 0.0502, 0.5986], ["Ta", 0.0356, 0.1361, 0.3212], ["Nb", 0.2595, 0.1091, 0.0975], ["O", 0.9093, 0.7621, 0.3989], ["O", 0.7182, 0.1249, 0.5655], ["Nb", 0.9498, 0.4354, 0.2471], ["Nb", 0.181, 0.4037, 0.0099], ["O", 0.6258, 0.0168, 0.7936], ["Nb", 0.7619, 0.4919, 0.5024], ["O", 0.3664, 0.1471, 0.2186], ["O", 0.9878, 0.9724, 0.3252], ["Nb", 0.7711, 0.2135, 0.1752], ["O", 0.899, 0.5804, 0.5432], ["O", 0.5645, 0.7632, 0.1121], ["Nb", 0.53, 0.1348, 0.7285], ["O", 0.7852, 0.4518, 0.8894], ["O", 0.5594, 0.1823, 0.9001], ["O", 0.8495, 0.4683, 0.3609], ["O", 0.1355, 0.1016, 0.2038], ["O", 0.3329, 0.7694, 0.6084], ["Ta", 0.6291, 0.0075, 0.4896], ["Nb", 0.0458, 0.0471, 0.5677], ["O", 0.9132, 0.5865, 0.1823], ["O", 0.1064, 0.6984, 0.604], ["O", 0.3018, 0.8994, 0.7928], ["O", 0.7808, 0.2576, 0.7553], ["O", 0.1598, 0.0694, 0.6831], ["O", 0.3462, 0.504, 0.2787], ["Nb", 0.4957, 0.212, 0.287], ["O", 0.3835, 0.5333, 0.5246], ["Nb", 0.4593, 0.4981, 0.3966], ["Nb", 0.2532, 0.0464, 0.8051], ["O", 0.8639, 0.8522, 0.1526], ["Nb", 0.0406, 0.615, 0.0955], ["Nb", 0.8459, 0.5943, 0.8814], ["Nb", 0.8629, 0.884, 0.3095], ["O", 0.0239, 0.8995, 0.5469], ["O", 0.7145, 0.1257, 0.0551], ["O", 0.2032, 0.5533, 0.0773], ["O", 0.8603, 0.7813, 0.6536], ["Nb", 0.9591, 0.7294, 0.5504], ["O", 0.6894, 0.6604, 0.5408], ["O", 0.7997, 0.3446, 0.5341], ["Ta", 0.0629, 0.4334, 0.7199], ["O", 0.9339, 0.0875, 0.6803], ["O", 0.3098, 0.6209, 0.7515], ["O", 0.0992, 0.5144, 0.2729], ["O", 0.7175, 0.8946, 0.981], ["Nb", 0.2547, 0.6389, 0.5805], ["O", 0.1862, 0.2687, 0.0797], ["O", 0.346, 0.4002, 0.9833], ["O", 0.5011, 0.9688, 0.0083], ["O", 0.5364, 0.7467, 0.7306], ["O", 0.458, 0.8988, 0.232], ["O", 0.3712, 0.1759, 0.0011], ["O", 0.8393, 0.3521, 0.1517], ["O", 0.5254, 0.2946, 0.1342], ["O", 0.6951, 0.4808, 0.6694], ["O", 0.885, 0.1311, 0.2342], ["O", 0.3751, 0.1421, 0.7702], ["O", 0.7492, 0.6807, 0.7988], ["O", 0.5671, 0.2803, 0.6901]]}, "structure_after_r2scan": {"lattice_angstrom": [[11.898, -0.001, 0.106], [-0.001, 11.746, -0.159], [0.106, -0.159, 11.806]], "sites_fractional": [["O", 0.2344, 0.6597, 0.4132], ["Nb", 0.3987, 0.8321, 0.0905], ["Nb", 0.4699, 0.3047, 0.9908], ["O", 0.7557, 0.9739, 0.3892], ["Nb", 0.6249, 0.0282, 0.9519], ["Nb", 0.2304, 0.6126, 0.2618], ["O", 0.288, 0.9462, 0.0839], ["O", 0.555, 0.8653, 0.433], ["O", 0.6603, 0.2304, 0.2765], ["O", 0.6762, 0.8961, 0.6061], ["O", 0.9913, 0.3111, 0.6518], ["O", 0.5026, 0.6424, 0.3391], ["O", 0.5657, 0.4042, 0.9004], ["O", 0.0164, 0.2993, 0.3023], ["O", 0.7055, 0.7889, 0.2648], ["Nb", 0.6758, 0.3829, 0.7816], ["O", 0.1335, 0.3854, 0.8523], ["O", 0.1343, 0.1107, 0.4432], ["O", 0.6178, 0.4715, 0.4311], ["Nb", 0.7264, 0.7841, 0.0907], ["O", 0.9329, 0.1452, 0.4771], ["Nb", 0.5465, 0.7876, 0.2968], ["O", 0.1826, 0.0756, 0.9391], ["O", 0.9643, 0.5454, 0.7652], ["O", 0.1726, 0.4881, 0.6207], ["O", 0.3351, 0.7165, 0.1743], ["O", 0.7671, 0.6509, 0.0219], ["O", 0.4466, 0.3248, 0.3801], ["O", 0.4021, 0.7612, 0.9381], ["Nb", 0.6904, 0.7525, 0.6597], ["O", 0.0286, 0.4428, 0.0735], ["Nb", 0.8457, 0.205, 0.6127], ["O", 0.5384, 0.0916, 0.3834], ["Nb", 0.3886, 0.7514, 0.7768], ["O", 0.1164, 0.7216, 0.1921], ["O", 0.9825, 0.664, 0.9603], ["O", 0.5035, 0.0489, 0.5996], ["Ta", 0.0318, 0.138, 0.3239], ["Nb", 0.2581, 0.109, 0.0978], ["O", 0.9124, 0.7593, 0.3946], ["O", 0.7138, 0.1239, 0.5728], ["Nb", 0.9513, 0.4366, 0.2427], ["Nb", 0.1805, 0.402, 0.007], ["O", 0.6154, 0.0111, 0.7932], ["Nb", 0.761, 0.4913, 0.4997], ["O", 0.3656, 0.1417, 0.2193], ["O", 0.9874, 0.9725, 0.3235], ["Nb", 0.7737, 0.2114, 0.1716], ["O", 0.9008, 0.5781, 0.5418], ["O", 0.565, 0.7647, 0.1132], ["Nb", 0.5283, 0.1366, 0.7301], ["O", 0.7876, 0.4581, 0.8866], ["O", 0.5587, 0.1829, 0.9017], ["O", 0.8447, 0.4696, 0.3568], ["O", 0.1338, 0.104, 0.2045], ["O", 0.3359, 0.7688, 0.6111], ["Ta", 0.6261, 0.0057, 0.4913], ["Nb", 0.0462, 0.0482, 0.5683], ["O", 0.9144, 0.591, 0.1853], ["O", 0.1064, 0.7001, 0.6028], ["O", 0.3134, 0.9033, 0.7956], ["O", 0.7785, 0.2623, 0.7564], ["O", 0.1605, 0.0625, 0.6831], ["O", 0.3463, 0.5003, 0.2789], ["Nb", 0.4934, 0.2073, 0.2877], ["O", 0.3846, 0.5347, 0.5241], ["Nb", 0.46, 0.4953, 0.3954], ["Nb", 0.2544, 0.0474, 0.8043], ["O", 0.8644, 0.8532, 0.1506], ["Nb", 0.0424, 0.6187, 0.0983], ["Nb", 0.851, 0.5995, 0.8794], ["Nb", 0.8641, 0.8817, 0.3101], ["O", 0.0264, 0.9004, 0.5412], ["O", 0.7185, 0.1261, 0.0478], ["O", 0.2031, 0.5529, 0.0759], ["O", 0.8617, 0.7864, 0.6477], ["Nb", 0.9603, 0.7273, 0.5461], ["O", 0.6944, 0.6598, 0.5364], ["O", 0.7995, 0.3448, 0.5355], ["Ta", 0.0646, 0.4312, 0.7169], ["O", 0.932, 0.0887, 0.6804], ["O", 0.306, 0.622, 0.7521], ["O", 0.0993, 0.5156, 0.2729], ["O", 0.716, 0.8934, 0.9787], ["Nb", 0.254, 0.6392, 0.582], ["O", 0.1873, 0.2694, 0.0799], ["O", 0.3431, 0.3982, 0.9777], ["O", 0.504, 0.9706, 0.0194], ["O", 0.539, 0.7368, 0.7289], ["O", 0.4524, 0.8973, 0.237], ["O", 0.371, 0.1747, 0.004], ["O", 0.8421, 0.3502, 0.1492], ["O", 0.5153, 0.2979, 0.1379], ["O", 0.6915, 0.4867, 0.6714], ["O", 0.8832, 0.1296, 0.2352], ["O", 0.3733, 0.1483, 0.7729], ["O", 0.7582, 0.6896, 0.7992], ["O", 0.5656, 0.283, 0.6948]]}, "run_times": ["r²SCAN and HSE06 on the channel's crystal in our DFT code (4 atoms): 11 s on 16 vCPUs (Intel Xeon).", "melt and quench of the insulator on the channel with PET-MAD, 10 runs (282 atoms): 625 to 2,022 s each on 16 vCPUs (AMD EPYC, Intel Xeon).", "r²SCAN relaxation of the stack in our DFT code, 10 runs (372 atoms): 559 to 1,070 s each on 16 vCPUs (AMD EPYC, Intel Xeon).", "melt, quench and vibrations of the glass with PET-MAD, on its energy's gradient, 6 runs (98 atoms): 2,142 to 3,237 s each on 4 vCPUs (AMD EPYC, Intel Xeon).", "r²SCAN relaxation of the glass in our DFT code, 6 runs (98 atoms): 207 to 795 s each on 16 vCPUs (AMD EPYC, Intel Xeon).", "levels of the glass in our DFT code, once with HSE06 and twice with dielectric-dependent PBE0, 6 runs (98 atoms): 240 to 458 s each on 16 vCPUs (AMD EPYC, Intel Xeon)."]}